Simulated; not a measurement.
{"formula": "MgSnSb2", "space_group": "I-42d", "property": "surface energy and band edges", "of": {"face": "(1 0 1)", "terminations": ["half a plane of Sb, with Mg at 0.73 Å, Sb at 1.45 Å and Sn at 2.19 Å beneath it as cut", "half a plane of Sb, with Mg at 0.73 Å, Sb at 1.45 Å and Sn at 2.19 Å beneath it as cut"]}, "method": {"name": "r²SCAN+rVV10 on a slab, with HSE06 for the band edges that are marked so", "program": "dft", "known_error": "In our tests on ten faces, ionisation energies were on average 0.4 eV off in HSE06 and 0.8 in r²SCAN, and up to 1.1 and 1.7 too low (MgO), and seven faces' affinities 0.3 and 0.4 eV off on average, and up to 0.9 and 1.2; the surface energy is untested."}, "notes": ["The band edges are the crystal's own, and leave out the face's states in the gap, which either side may hold.", "The cut leaves half of one plane on each side, and a face that ends in a whole plane can have very different values.", "The cut breaks 6.4 Mg–Sb (2.81 Å) and 2.1 Sn–Sb (2.82 Å) bonds per nm², for the two new faces together.", "The slab's two sides end in the same planes, but their atoms may lie differently, so its energy and stress are their means, and any pair of numbers has one for each.", "The slab is bare and stoichiometric. A learned potential (PET-OMat) chose its cut and starting positions, from which r²SCAN+rVV10 relaxed it, with its middle held. A reconstruction may have been missed.", "The remaining notes are on the crystal's structure and ground state.", "Without spin–orbit coupling, a narrow gap in r²SCAN+rVV10 of a compound of Sb, Te, Hg or Tl can be too wide as well as too narrow.", "With spin–orbit coupling a gap in r²SCAN+rVV10 is usually too narrow, so it needn't be nearer the real one than the gap without."], "caution": "Some of these results are doubtful; see the notes after them.", "values": {"mean_surface_energy_J_per_m2": 0.63, "ionisation_energy_eV": [4.51, 4.48], "electron_affinity_eV": [3.71, 3.68], "ionisation_energy_hse06_eV": [4.63, 4.6], "electron_affinity_hse06_eV": [3.6, 3.57], "empty_surface_states_below_conduction_bottom_eV": 0.44, "mean_tensile_surface_stress_averaged_over_directions_N_per_m": 1.6, "outer_atoms_move_out_from_slab_middle_A": [{"Sb": -0.3}, {"Sb": -0.24}]}, "structure": {"cell": {"a": 6.538, "c": 12.842}, "sites": [["Mg", "4a", 0, 0, 0], ["Sn", "4b", 0, 0, 0.5], ["Sb", "8d", 0.249, 0.25, 0.125]], "relaxed_in": "r²SCAN+rVV10", "starting_structure": "a calculated one, made by putting other elements into a structure from the Materials Project or the Crystallography Open Database and relaxing it with the learned potential PET-OMat", "slab": {"atoms": 64, "thickness_A": 23.3, "surface_cell": {"a": 7.91, "b": 12.17, "gamma": 101.9}}}, "ground_state": {"method": "r²SCAN+rVV10", "program": "dft", "energy_above_hull_meV_per_atom": 22, "magnetic_order": "none"}, "notes_on_the_results": {"notes": ["Relaxing forms new Sb–Sb bonds of 2.92 Å.", "It moves Mg atoms by up to 1.3 Å, so the values are of a face that has rearranged, and may no longer end as it was cut.", "The values leave out spin–orbit coupling, which takes the crystal's gap from 0.80 to 0.62 eV, and can move both band edges.", "Another cut of this face gives 0.71 J/m², as the mean of its two sides.", "Another cut of this face, which the learned potential puts about as low or lower, wasn't calculated to the end or failed a check."]}, "run_times": {"this_property": ["The learned potential PET-OMat, first guess at the structure, which DFT may not use (8 atoms): 11 s on 4 vCPUs (AMD EPYC).", "The learned potential PET-OMat, screening and relaxations of candidate slabs, 4 runs (at most 128 atoms): from 30 s (1 face) to 4.5 min (13 faces) on 16 vCPUs, summing to 6.9 min.", "r²SCAN+rVV10 single point, 28 runs: from 13 s (24 atoms, 9 k-points, cell with vacuum) to 3.5 min (64 atoms, 35 k-points, cell with vacuum) on 16 vCPUs (AMD EPYC), summing to 29 min.", "r²SCAN+rVV10 single point, 2 runs: 19 s (8 atoms, 120 k-points) and 37 s (16 atoms, 60 k-points) on 4 vCPUs (AMD EPYC).", "r²SCAN+rVV10 single point, 2 runs (8 atoms): 19 s (128 k-points) and 39 s (144 k-points) on 4 vCPUs (AMD EPYC).", "r²SCAN+rVV10 single point (24 atoms, 16 k-points, cell with vacuum): 33 s on 16 vCPUs (AMD EPYC).", "r²SCAN+rVV10 relaxation in a fixed cell, 10 runs (cell with vacuum): from 38 s (32 atoms, 8 k-points, 5 steps) to 4.7 min (64 atoms, 8 k-points, 6 steps) on 16 vCPUs (AMD EPYC), summing to 18 min.", "r²SCAN+rVV10 single point with band energies, 4 runs (cell with vacuum): from 84 s (40 atoms, 16 k-points, bands at 20 k-points) to 6.3 min (64 atoms, 12 k-points, bands at 17 k-points) on 16 vCPUs (AMD EPYC), summing to 12 min.", "r²SCAN+rVV10 single point with band energies (8 atoms, 75 k-points, bands at 1 k-point): 13 s on 4 vCPUs (AMD EPYC).", "HSE06 single point with band energies (8 atoms, 75 k-points, bands at 2 k-points): 97 s on 16 vCPUs (Intel Xeon).", "HSE06 single point, 4 runs (cell with vacuum): from 1.7 min (24 atoms, 9 k-points) to 7.8 min (48 atoms, 6 k-points) on 16 vCPUs (AMD EPYC), summing to 14 min.", "r²SCAN+rVV10 relaxation in a fixed cell (24 atoms, 9 k-points, cell with vacuum, 5 steps): 65 s on 4 vCPUs (Intel Xeon 6975P-C).", "Together these used 22 vCPU-hours.", "These runs were for 7 cuts of its faces together."]}}